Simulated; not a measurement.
{"material": "amorphous Si₃₈Ti₃₈Hf₂₄ oxide", "family": "amorphous high-κ oxides", "design": {"base": "Ti", "second": "Hf", "second_percent": 24, "third": "Si", "third_percent": 38, "fourth": null, "fourth_percent": 0, "nitrogen": 0}, "nominal_atomic_percent": {"Hf": 8.0, "O": 66.67, "Si": 12.67, "Ti": 12.67}, "method": "One cell of this glass, which learned potentials quenched from the melt and DFT then relaxed. One cell's values scatter about the glass's. Springs kept the hot anions from pairing. So fast a quench leaves more disorder than a real glass has, and the composition may really crystallise or unmix. VASP then calculated the cells in r²SCAN+rVV10 at one k-point, without spin. A cell counts as relaxed if no force is over 0.15 eV/Å. A learned potential proposes how the ions follow a strain or a field, and directions in which it slides are pinned. That can leave one cell's modulus a fifth too high. The moduli are Voigt's averages, an upper bound. Neighbours are counted within 1.32 times the cation's usual distance to its three nearest anions, and their means are over the cations. The mean bond length averages each kind of bond's median. The formation energy is from the elements' crystals and molecules, whose runs had their own cutoff and k-meshes, with no correction. The electrons' responses are plain r²SCAN's. The spectrum is of independent electrons on a finer mesh, with the empty bands raised by HSE06's shift. Tauc's line is fitted where α is 30,000 to 200,000 per cm, and no gap is given where it ends well below the cells' lowest transitions. The index is at 633 nm, from ε∞ in a finite field, with that spectrum's dispersion.", "check_against_measurements": {"summary": "Against measurements on dense films and bulk glasses of oxides and oxynitrides, this method's mean error, and its root-mean-square error in a change, were: density 1% low and 5% (45 cases); Young's modulus 18% low and 21% (29 cases); index 1% high and 3% (34 cases); dielectric constant κ 3% low and 37% (76 cases); Tauc gap 13% low and 23% (31 cases, and 1 with no value). Over amorphous materials of all sorts, they were 1% high and 2% for 50 bond lengths, and 1% high and 13% for 53 coordination numbers. No formation energy or thermal conductivity was compared.", "properties": {"density": {"bar": "met", "least_change_taken_as_resolved": "12%"}, "Young's modulus": {"bar": "missed, with an error in a change of 21% (23% among films), against a bar of 11% and 64% for predicting no change", "least_change_taken_as_resolved": "26%"}, "refractive index": {"bar": "missed, with an error in a change of 4.1% among films, against a bar of 3.5% and 19% for predicting no change", "least_change_taken_as_resolved": "7%"}, "dielectric constant κ": {"bar": "missed, with an error in a change of 37% (45% among films), against a bar of 15% and 90% for predicting no change", "least_change_taken_as_resolved": "57%"}, "Tauc gap": {"bar": "missed, with an error in a change of 23%, against a bar of 9% and 39% for predicting no change", "least_change_taken_as_resolved": "26%"}, "mean bond length": {"bar": "missed, with an error in a change of 2.7% among films, against a bar of 2% and 22% for predicting no change", "least_change_taken_as_resolved": "4%"}, "mean coordination number": {"bar": "missed, with an error in a change of 13% (15% among films), against a bar of 10% and 69% for predicting no change", "least_change_taken_as_resolved": "17%"}}}, "atoms_in_the_cell": {"Hf": 8, "O": 68, "Si": 13, "Ti": 13}, "density_g_per_cm3": 4.493, "youngs_modulus_gpa": 114.642, "mean_coordination": 5.0, "mean_bond_length_angstrom": 1.883, "formation_energy_ev_per_atom": -3.231, "bulk_modulus_gpa": 79.947, "shear_modulus_gpa": 45.457, "failures": [], "structure_from_the_learned_potential": {"cubic_cell_side_angstrom": 10.935, "positions_angstrom": {"Hf": [[8.301, 3.902, 6.614], [6.051, 10.433, 3.54], [3.716, 9.19, 7.717], [6.776, 2.822, 1.636], [6.533, 4.084, 9.488], [6.917, 9.26, 7.174], [9.802, 3.322, 0.208], [1.214, 0.846, 10.056]], "O": [[2.508, 9.555, 0.992], [1.728, 8.848, 7.39], [9.863, 8.207, 3.758], [4.011, 7.347, 8.773], [7.532, 4.152, 2.714], [10.89, 0.152, 8.206], [5.947, 5.994, 9.685], [4.662, 6.024, 2.981], [10.889, 3.444, 1.894], [10.17, 0.956, 3.464], [5.296, 1.676, 7.138], [9.359, 5.883, 2.608], [9.872, 10.097, 5.712], [4.829, 1.374, 4.481], [4.408, 5.33, 6.964], [5.046, 2.697, 9.286], [3.225, 1.288, 0.113], [6.507, 7.04, 1.37], [1.048, 0.965, 1.215], [0.077, 6.821, 5.832], [7.096, 2.593, 5.573], [5.252, 8.085, 6.744], [9.631, 10.204, 1.298], [9.661, 2.078, 6.705], [1.77, 8.496, 4.736], [10.85, 4.255, 9.806], [7.1, 6.495, 3.863], [7.875, 0.004, 8.182], [0.893, 6.194, 8.222], [10.753, 7.608, 1.312], [10.057, 8.123, 7.813], [8.391, 8.13, 10.63], [3.63, 3.654, 4.969], [2.687, 10.133, 9.412], [2.927, 4.999, 9.524], [10.183, 1.664, 9.97], [6.439, 10.818, 5.595], [5.535, 8.547, 3.423], [2.655, 10.517, 3.489], [7.749, 2.526, 8.549], [1.935, 2.568, 9.352], [0.883, 6.459, 3.4], [8.753, 4.768, 4.945], [2.001, 7.517, 10.265], [1.209, 0.004, 5.698], [6.204, 0.834, 10.637], [4.777, 10.895, 1.799], [6.842, 4.918, 7.603], [6.975, 1.29, 2.951], [4.01, 6.389, 0.453], [3.631, 10.036, 5.921], [2.869, 3.924, 0.984], [7.097, 10.134, 1.628], [4.951, 3.267, 2.687], [7.92, 3.956, 10.917], [9.512, 5.333, 7.465], [2.018, 4.034, 7.0], [0.447, 9.626, 10.294], [8.627, 1.854, 1.213], [2.687, 2.047, 2.963], [5.348, 10.337, 8.283], [0.689, 2.488, 4.642], [5.556, 9.118, 10.722], [6.957, 7.834, 8.522], [8.116, 10.09, 3.805], [2.586, 6.041, 5.336], [5.386, 3.921, 0.383], [7.988, 8.365, 5.777]], "Si": [[3.169, 4.738, 6.095], [5.91, 7.062, 2.904], [3.977, 2.624, 3.796], [2.344, 9.979, 4.975], [3.262, 6.533, 9.988], [5.887, 10.466, 0.612], [10.506, 6.587, 7.364], [1.367, 6.943, 4.868], [10.448, 7.042, 2.786], [8.971, 9.104, 4.756], [5.978, 1.467, 5.708], [1.986, 9.092, 10.478], [8.18, 5.333, 3.572]], "Ti": [[1.341, 4.507, 8.657], [3.477, 2.965, 10.447], [8.633, 0.393, 2.319], [4.276, 4.923, 1.548], [10.697, 1.15, 5.288], [9.232, 1.24, 8.335], [6.649, 7.622, 10.566], [2.852, 0.202, 1.812], [0.722, 2.143, 2.769], [6.065, 1.077, 8.683], [5.596, 6.504, 7.787], [9.932, 8.815, 0.286], [0.136, 9.545, 7.195]]}}, "structure_relaxed_by_dft": {"cubic_cell_side_angstrom": 10.899, "positions_angstrom": {"Hf": [[8.308, 3.886, 6.579], [6.014, 10.395, 3.532], [3.709, 9.156, 7.705], [6.729, 2.789, 1.596], [6.487, 4.058, 9.429], [6.898, 9.224, 7.145], [9.743, 3.314, 0.209], [1.201, 0.839, 10.026]], "O": [[2.466, 9.53, 0.99], [1.73, 8.815, 7.349], [9.826, 8.188, 3.708], [3.991, 7.325, 8.746], [7.5, 4.12, 2.676], [10.873, 0.178, 8.146], [5.887, 5.955, 9.646], [4.62, 5.981, 3.008], [10.843, 3.471, 1.883], [10.159, 0.983, 3.473], [5.294, 1.687, 7.113], [9.322, 5.867, 2.557], [9.889, 10.046, 5.689], [4.824, 1.363, 4.467], [4.371, 5.275, 6.975], [5.006, 2.662, 9.247], [3.209, 1.271, 0.105], [6.439, 6.975, 1.367], [1.031, 0.981, 1.218], [0.059, 6.916, 5.838], [7.096, 2.585, 5.544], [5.238, 8.046, 6.713], [9.629, 10.157, 1.344], [9.652, 2.112, 6.697], [1.803, 8.487, 4.713], [10.768, 4.228, 9.733], [7.074, 6.444, 3.86], [7.864, 10.881, 8.158], [0.934, 6.158, 8.168], [10.741, 7.591, 1.275], [10.022, 8.091, 7.887], [8.328, 8.108, 10.626], [3.622, 3.646, 4.944], [2.677, 10.089, 9.374], [2.91, 4.964, 9.492], [10.139, 1.647, 9.947], [6.431, 10.772, 5.592], [5.51, 8.508, 3.418], [2.739, 10.477, 3.477], [7.723, 2.509, 8.514], [1.912, 2.561, 9.336], [0.877, 6.44, 3.401], [8.772, 4.721, 4.897], [1.962, 7.482, 10.216], [1.254, 0.059, 5.638], [6.218, 0.871, 10.626], [4.769, 10.876, 1.782], [6.836, 4.907, 7.562], [6.946, 1.276, 2.934], [3.971, 6.384, 0.461], [3.661, 10.027, 5.923], [2.838, 3.911, 0.996], [7.088, 10.092, 1.625], [4.936, 3.234, 2.66], [7.863, 3.935, 10.861], [9.5, 5.316, 7.43], [1.993, 3.953, 6.972], [0.422, 9.617, 10.242], [8.613, 1.851, 1.219], [2.674, 2.03, 2.956], [5.342, 10.304, 8.265], [0.704, 2.55, 4.627], [5.525, 9.101, 10.682], [6.911, 7.806, 8.515], [8.087, 10.075, 3.815], [2.539, 6.013, 5.365], [5.334, 3.908, 0.36], [7.995, 8.322, 5.773]], "Si": [[3.136, 4.697, 6.088], [5.876, 7.016, 2.914], [3.965, 2.608, 3.781], [2.383, 9.968, 4.96], [3.231, 6.503, 9.95], [5.881, 10.444, 0.609], [10.485, 6.579, 7.364], [1.358, 6.949, 4.864], [10.42, 7.019, 2.75], [8.961, 9.072, 4.738], [5.975, 1.461, 5.684], [1.954, 9.054, 10.441], [8.163, 5.291, 3.536]], "Ti": [[1.323, 4.456, 8.621], [3.467, 2.964, 10.423], [8.612, 0.396, 2.34], [4.25, 4.92, 1.549], [10.715, 1.199, 5.288], [9.211, 1.232, 8.309], [6.591, 7.587, 10.53], [2.849, 0.212, 1.799], [0.704, 2.164, 2.748], [6.05, 1.076, 8.654], [5.573, 6.464, 7.753], [9.879, 8.797, 0.284], [0.119, 9.487, 7.193]]}}, "run_times": ["melt and quench on the learned potential PET-MAD-S 1.6 (with VASP's single points, to correct its pressure), 4 runs (96 to 102 atoms): 7,144 to 7,929 s each on 4 vCPUs (AMD EPYC).", "r²SCAN+rVV10 relaxation in VASP, 6 runs (96 to 102 atoms): 396 to 1,461 s each on 16 vCPUs (AMD EPYC, Intel Xeon).", "r²SCAN response to a field in VASP, 4 runs (96 to 102 atoms): 834 to 1,687 s each on 16 vCPUs (AMD EPYC, Intel Xeon).", "r²SCAN+rVV10 force constants in VASP, 4 runs (96 to 102 atoms): 812 to 1,068 s each on 16 vCPUs (AMD EPYC, Intel Xeon).", "r²SCAN+rVV10 elastic constants in VASP, 5 runs (96 to 102 atoms): 1,096 to 5,237 s each on 16 vCPUs (AMD EPYC, Intel Xeon).", "HSE06 levels in VASP, 4 runs (96 to 102 atoms): 163 to 293 s each on 16 vCPUs (AMD EPYC, Intel Xeon).", "r²SCAN optical spectrum in VASP, 4 runs (96 to 102 atoms): 532 to 1,580 s each on 16 vCPUs (AMD EPYC, Intel Xeon).", "melt and quench on the learned potential PET-MAD-S 1.6, 2 runs (102 atoms): 4,267 to 4,796 s each on 4 vCPUs (Intel Xeon).", "r²SCAN+rVV10 elastic constants in VASP, with no result: 1,642 s on 16 vCPUs (AMD EPYC)."]}